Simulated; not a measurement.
{"formula": "Ca2VO3", "space_group": "Immm", "property": "band gap and magnetic moments under pressure", "method": {"name": "r²SCAN+U (U = 1 eV on V), from cells of slightly less and more volume with the shape and atoms relaxed, at 0 K", "program": "dft", "known_error": "In our tests of r²SCAN on nine mostly stiff crystals without moments, the gap's dE/d ln V was on average 1.0 eV from the measured one and its dE/dP 7 meV per GPa, though a soft crystal's error per GPa can be many times that, and those tests say nothing of a magnet's slopes."}, "notes": ["The remaining notes are on the crystal's structure and ground state.", "In our tests on oxides, the gap in r²SCAN with a U missed measured ones by 0.5 eV on average, and was about as often too wide as too narrow.", "r²SCAN+U can choose the wrong magnetic order, or give one to a crystal that really has none."], "caution": "The crystal's structure or ground state is in some doubt; see the notes after the results.", "values": {"gap_slope_with_pressure_meV_per_GPa": -12.1, "gap_slope_with_log_volume_eV": 1.62, "least_direct_gap_slope_with_log_volume_eV": 1.53, "log_moment_slope_with_log_volume": 0.21, "hydrostatic_bulk_modulus_GPa": 134}, "structure": {"cell": {"a": 3.27, "b": 4.639, "c": 9.769}, "sites": [["Ca", "4i", 0, 0, 0.3341], ["V", "2a", 0, 0, 0], ["O", "2d", 0.5, 0, 0.5], ["O", "4j", 0.5, 0, 0.1542]], "relaxed_in": "r²SCAN+U (U = 1 eV on V)", "starting_structure": "a calculated one from the Alexandria database"}, "ground_state": {"method": "r²SCAN+U", "program": "dft", "energy_above_hull_meV_per_atom": 42, "band_gap_eV": 2.75, "magnetic_order": "antiferromagnetic"}, "notes_on_the_results": {"notes": ["With 2% less and more volume (steps of 0.02 in ln V), and the shape and atoms relaxed, in the same magnetic order, the pressure changes by +2.79 and −2.56 GPa, which is a bulk modulus of 134 GPa. Each 1% of volume changes a by 0.32%, b by 0.34% and c by 0.34%.", "The r²SCAN+U gap changes by −33 meV when squeezed and by +32 meV when stretched, so dE/d ln V is 1.62 eV and dE/dP is −12.1 meV per GPa.", "The least direct gap changes by −31 meV when squeezed and by +30 meV when stretched, so its dE/d ln V is 1.53 eV and its dE/dP is −11.4 meV per GPa.", "The integral of the spin density's size, which is 0.49 μB per atom, changes by −0.42% when squeezed and by +0.40% when stretched, so d ln m/d ln V is 0.21.", "The remaining notes are on the crystal's structure and ground state.", "The lowest calculated mixture of competing phases rests on the fitted energy of V, with which that metal's compounds are usually off by 0.1 eV for each of its atoms, and seldom by over 0.3. Alloys and other metal-rich compounds of V are left out in r²SCAN+U, and one of them might lower the mixture."]}, "run_times": {"this_property": ["r²SCAN+U relaxation in a fixed cell, 7 runs (12 atoms, 256 k-points, spin-polarised): from 11 s (1 step) to 50 s (2 steps) on 16 vCPUs (AMD EPYC), summing to 2.7 min.", "r²SCAN+U single point with band energies, 3 runs (12 atoms, 256 k-points, bands at 75 k-points, spin-polarised): 9 to 14 s each on 16 vCPUs (AMD EPYC), summing to 36 s.", "Together these used 53 vCPU-minutes."]}}